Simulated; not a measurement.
{"material": "ErGa₂ on 6H-SiC(0001)", "family": "contacts to silicon carbide", "design": {"semiconductor": "6H-SiC", "face": "(0001)", "contact": "ErGa2"}, "name": "ErGa₂ on 6H-SiC(0001)", "semiconductor": "6H-SiC", "semiconductor_face": "(0001)", "contact": "ErGa2", "contact_structure": "relaxed from COD 1525485", "contact_space_group": "P6/mmm", "spin": "none, so any magnetic order is left out", "terminating_element": null, "segregated_element": null, "method": "Periodic cells of alternating semiconductor and contact, each with two interfaces and its own orientation of the contact, which takes the strain. The learned potential PET-MAD chose each cell's endings and arrangement. Our DFT code then relaxed all but the semiconductor's middle in r²SCAN (PAW, 480 eV). A barrier joins r²SCAN's Fermi level to the bulk's HSE06 band edges through the electrostatic potential in that middle, with spin–orbit coupling in the valence edge. It is the named face's, and the interface energy is the mean of that face's and the opposite one's. The interface energy is against the bulk semiconductor and the strained contact, whose strain energy is the learned potential's, at the chemical potentials given, which are in the middle of any range that is left free, and against the pure element for any added atoms. That with no reservoir has each cell at the potentials that favour it least, of those that the two crystals allow. A relaxation has settled once its forces are under 0.12 eV/Å and the next step promises under 0.03 eV, or once they are under 0.35 eV/Å and two steps have gained under 0.03 eV.", "check_against_measurements": {"summary": "This method failed its comparison with measurements on such contacts. Against 8 published barriers of cleanly laid or reacted contacts on bare 6H-SiC, it was 0.39 eV off (root mean square), and 0.18 eV too high on average. Seven more, on oxygen-covered 3C-SiC, were 0.71 eV too low. Over all 15, the difference between two contacts was 0.51 eV off, which is worse than the 0.41 eV of predicting none, and had the right sign in only 12 of 23 pairs that differ by 0.2 eV or more. Most compounds, and interface energies, are unchecked. The calculated gaps are 0.11 to 0.14 eV under the measured ones in Hara's thesis (Kyoto University). So these values are this method's, and aren't known to be a real contact's.", "properties": {}}, "known_limit": "Where our DFT code holds a lanthanide's 4f shell in the core, it uses pslibrary's PAW files with an added f projector. That projector was set by agreement with VASP, so a repeat in VASP isn't wholly independent.", "notes": ["on this polar face the barrier is rough, as the potential's slope in the semiconductor's middle is followed in a straight line to the face", "the 4f electrons of Er are held in the core, as for a trivalent atom", "every interface is clean and at 0 K; the search lets the outer 3 to 4 Å of each crystal mix, which for a reactive metal can take up most or all of the contact, as that may be only 11 Å thick", "the search is short and can miss the lowest arrangement, and the barriers have no image lowering or band bending", "the k-mesh is shifted to leave out the zone's centre, so states at a band's very edge aren't sampled; a negative barrier means that the Fermi level lies in the band, and its size is rough", "VASP supplied the band edges' small steps from the k-mesh to the true extrema, and the spin–orbit shift", "the learned potential was given Y in place of Er", "the search could add or remove outer atoms, so the element that meets the contact needn't be the one that usually ends this face"], "electron_barrier_eV": 1.08, "hole_barrier_eV": 1.83, "hse06_band_gap_eV": 2.91, "interface_energy_J_per_m2": 1.6, "interface_energy_with_no_reservoir_J_per_m2": 2.05, "values_are": "means over the cells", "cells_without_a_result": 0, "barrier_standard_error_eV": 0.2, "barrier_standard_error_is": "from these cells' scatter", "chemical_potentials_against_the_elements_eV": {"Si": -0.36, "C": -0.36, "Er": -1.1, "Ga": -0.55}, "cells": [{"contact_face": "(0001)", "contact_strains_percent": [-2.0, -2.0], "area_angstrom2": 57.4, "formula": "C63Er16Ga24Si64", "electron_barrier_eV": 0.77, "hole_barrier_eV": 2.14, "interface_energy_J_per_m2": 1.48, "rough_electron_barrier_at_the_opposite_face_eV": 1.49, "k_mesh": [4, 4, 1], "largest_force_eV_per_angstrom": 0.111, "relaxation_settled": true, "thickest_mixed_layer_angstrom": 0.0, "contact_atoms": 40, "contact_atoms_over_3.6_angstrom_from_the_semiconductors": 31, "structure_from_the_learned_potential": {"lattice_angstrom": [[-1.538, 7.993, 0.0], [-6.153, -5.329, 0.0], [-2.301, 0.455, 38.102]], "species": ["Ga", "Ga", "Ga", "Ga", "Ga", "Ga", "Ga", "Ga", "Er", "Er", "Er", "Er", "C", "C", "C", "C", "C", "C", "C", "Si", "Si", "Si", "Si", "Si", "Si", "Si", "C", "C", "C", "C", "C", "C", "C", "Si", "Si", "Si", "Si", "Si", "Si", "Si", "C", "C", "C", "C", "C", "C", "C", "Si", "Si", "Si", "Si", "Si", "Si", "Si", "C", "C", "C", "C", "C", "C", "C", "Si", "Si", "Si", "Si", "Si", "Si", "Si", "C", "C", "C", "C", "C", "C", "C", "Si", "Si", "Si", "Si", "Si", "Si", "Si", "C", "C", "C", "C", "C", "C", "C", "Si", "Si", "Si", "Si", "Si", "Si", "Si", "C", "C", "C", "C", "C", "C", "C", "Si", "Si", "Si", "Si", "Si", "Si", "Si", "C", "C", "C", "C", "C", "C", "C", "Si", "Si", "Si", "Si", "Si", "Si", "Si", "C", "C", "C", "C", "C", "C", "C", "Si", "Si", "Si", "Si", "Si", "Si", "Si", "Si", "Er", "Er", "Er", "Er", "Ga", "Ga", "Ga", "Ga", "Ga", "Ga", "Ga", "Ga", "Er", "Er", "Er", "Er", "Ga", "Ga", "Ga", "Ga", "Ga", "Ga", "Ga", "Ga", "Er", "Er", "Er", "Er"], "cartesian_positions_angstrom": [[-4.622, 0.886, -14.737], [-1.491, 3.624, -14.667], [-0.867, -0.44, -14.666], [-3.811, -3.192, -14.664], [-6.245, 2.593, -14.408], [-5.286, -1.375, -14.411], [-2.332, 1.438, -14.408], [-3.081, 5.324, -14.186], [-6.16, -3.552, -12.408], [-6.675, 0.152, -12.283], [-2.96, -0.519, -12.278], [-4.232, 3.034, -12.278], [-4.616, 0.887, -10.543], [-6.195, -1.79, -10.442], [-6.145, 3.593, -10.442], [-1.509, 0.859, -10.44], [-3.067, -1.759, -10.33], [-3.099, 3.554, -10.332], [-1.531, 6.197, -10.332], [-6.153, 1.812, -9.818], [-3.047, 1.757, -9.818], [-4.65, -0.906, -9.817], [-1.493, -0.904, -9.754], [-1.576, 4.406, -9.753], [-4.628, 4.489, -9.754], [-6.155, -3.554, -9.715], [-6.139, 1.78, -7.894], [-4.629, -0.878, -7.894], [-3.081, 1.76, -7.894], [-1.534, -0.884, -7.848], [-1.54, 4.433, -7.848], [-4.623, 4.443, -7.848], [-6.155, -3.554, -7.843], [-3.082, -0.005, -7.254], [-6.157, 0.005, -7.253], [-4.61, 2.662, -7.254], [-7.682, 2.654, -7.238], [-4.614, -2.652, -7.238], [-1.553, 2.659, -7.238], [-3.078, 5.328, -7.232], [-4.618, -2.659, -5.342], [-6.154, 0.003, -5.348], [-3.08, -0.001, -5.349], [-4.614, 2.663, -5.349], [0.004, -0.001, -5.341], [-1.544, 2.66, -5.341], [-3.078, 5.328, -5.336], [-6.154, -3.552, -4.724], [-1.538, 4.441, -4.725], [-4.617, -0.885, -4.723], [-6.151, 1.776, -4.723], [-1.54, -0.888, -4.725], [-3.08, 1.773, -4.723], [-4.616, 4.44, -4.725], [-6.153, -3.553, -2.831], [-1.538, 4.441, -2.831], [-4.615, -0.888, -2.831], [-6.153, 1.776, -2.831], [-1.538, -0.888, -2.831], [-3.077, 1.776, -2.831], [-4.615, 4.441, -2.831], [-1.538, 0.888, -2.204], [-3.077, 3.553, -2.204], [-6.153, -1.776, -2.204], [-1.538, 6.217, -2.204], [-3.077, -1.776, -2.204], [-4.615, 0.888, -2.204], [-6.153, 3.553, -2.204], [-1.538, 0.888, -0.317], [-3.077, 3.553, -0.317], [-6.153, -1.776, -0.317], [-1.538, 6.217, -0.317], [-3.077, -1.776, -0.317], [-4.615, 0.888, -0.317], [-6.153, 3.553, -0.317], [-4.615, -2.664, 0.314], [-6.153, 0.0, 0.314], [-3.077, 0.0, 0.314], [-4.615, 2.664, 0.314], [0.0, 0.0, 0.314], [-1.538, 2.664, 0.314], [-3.077, 5.329, 0.314], [-4.615, -2.664, 2.206], [-6.153, 0.0, 2.206], [-3.077, 0.0, 2.206], [-4.615, 2.664, 2.206], [0.0, 0.0, 2.206], [-1.538, 2.664, 2.206], [-3.077, 5.329, 2.206], [-1.538, 0.888, 2.831], [-3.077, 3.553, 2.831], [-6.153, -1.776, 2.831], [-1.538, 6.217, 2.831], [-3.077, -1.776, 2.831], [-4.615, 0.888, 2.831], [-6.153, 3.553, 2.831], [-1.537, 0.888, 4.725], [-3.075, 3.561, 4.724], [-6.161, -1.778, 4.724], [-1.531, 6.213, 4.725], [-3.078, -1.776, 4.725], [-4.614, 0.89, 4.725], [-6.153, 3.554, 4.733], [-6.156, -3.552, 5.352], [-1.539, 4.442, 5.357], [-4.626, -0.892, 5.336], [-6.151, 1.775, 5.352], [-1.529, -0.895, 5.335], [-3.075, 1.789, 5.335], [-4.613, 4.444, 5.352], [-4.634, -0.894, 7.227], [-1.523, -0.9, 7.227], [-3.072, 1.798, 7.228], [-4.611, 4.444, 7.255], [-6.156, -3.549, 7.255], [-6.154, 1.774, 7.255], [-1.538, 4.442, 7.276], [-3.076, 0.001, 7.745], [-7.684, 2.672, 7.87], [-4.613, -2.674, 7.871], [-4.624, 2.67, 7.871], [-6.159, 0.006, 7.891], [-3.077, 5.323, 7.892], [-1.531, 2.669, 7.892], [-3.081, 0.0, 9.594], [-6.149, -5.307, 9.779], [-4.602, -2.681, 9.781], [-4.639, 2.661, 9.783], [-6.157, 0.0, 9.839], [-3.078, 5.33, 9.84], [-1.54, 2.665, 9.84], [-1.561, -0.85, 10.255], [-4.576, -0.889, 10.256], [-3.1, 1.74, 10.257], [-6.174, 1.787, 10.512], [-6.136, -3.544, 10.511], [-4.619, 4.423, 10.514], [-1.54, 4.441, 10.542], [-3.082, 0.004, 12.052], [-3.039, 5.868, 12.993], [-2.029, 2.428, 12.998], [-5.709, -0.301, 13.0], [-6.154, 3.556, 13.12], [-3.074, 0.006, 14.741], [-6.999, 1.368, 15.086], [-6.091, -2.609, 15.094], [-3.834, 3.922, 15.09], [-3.774, -2.22, 15.232], [-4.655, 1.72, 15.236], [-0.801, 0.514, 15.245], [-1.538, 4.446, 15.333], [-5.354, -0.446, 17.242], [-2.33, 2.207, 17.243], [-6.152, 3.558, 17.245], [-3.084, 6.25, 17.242], [-4.618, 1.784, 19.542], [-3.075, 0.009, 19.164], [-1.537, 4.45, 19.542], [-6.158, -2.656, 19.175], [-3.846, -2.217, 19.535], [-3.839, 4.004, 19.177], [-0.763, 0.45, 19.543], [-6.922, 1.335, 19.168], [-5.384, -0.461, 21.476], [-2.307, 2.226, 21.486], [-6.128, 3.572, 21.478], [-3.101, 6.243, 21.475]]}, "structure_relaxed_in_r2scan": {"lattice_angstrom": [[-1.538, 7.993, 0.0], [-6.153, -5.329, 0.0], [-2.339, 0.442, 37.634]], "species": ["Ga", "Ga", "Ga", "Ga", "Ga", "Ga", "Ga", "Ga", "Er", "Er", "Er", "Er", "C", "C", "C", "C", "C", "C", "C", "Si", "Si", "Si", "Si", "Si", "Si", "Si", "C", "C", "C", "C", "C", "C", "C", "Si", "Si", "Si", "Si", "Si", "Si", "Si", "C", "C", "C", "C", "C", "C", "C", "Si", "Si", "Si", "Si", "Si", "Si", "Si", "C", "C", "C", "C", "C", "C", "C", "Si", "Si", "Si", "Si", "Si", "Si", "Si", "C", "C", "C", "C", "C", "C", "C", "Si", "Si", "Si", "Si", "Si", "Si", "Si", "C", "C", "C", "C", "C", "C", "C", "Si", "Si", "Si", "Si", "Si", "Si", "Si", "C", "C", "C", "C", "C", "C", "C", "Si", "Si", "Si", "Si", "Si", "Si", "Si", "C", "C", "C", "C", "C", "C", "C", "Si", "Si", "Si", "Si", "Si", "Si", "Si", "C", "C", "C", "C", "C", "C", "C", "Si", "Si", "Si", "Si", "Si", "Si", "Si", "Si", "Er", "Er", "Er", "Er", "Ga", "Ga", "Ga", "Ga", "Ga", "Ga", "Ga", "Ga", "Er", "Er", "Er", "Er", "Ga", "Ga", "Ga", "Ga", "Ga", "Ga", "Ga", "Ga", "Er", "Er", "Er", "Er"], "cartesian_positions_angstrom": [[-4.605, 0.884, -14.445], [-1.542, 3.563, -14.357], [-0.754, -0.452, -14.361], [-3.831, -3.1, -14.34], [-6.159, 2.672, -14.599], [-5.372, -1.346, -14.587], [-2.283, 1.349, -14.604], [-3.068, 5.334, -14.381], [-6.159, -3.558, -12.366], [-6.545, 0.05, -12.139], [-2.911, -0.392, -12.16], [-4.369, 2.98, -12.142], [-4.615, 0.89, -10.565], [-6.183, -1.791, -10.466], [-6.148, 3.589, -10.466], [-1.51, 0.867, -10.468], [-3.063, -1.76, -10.34], [-3.095, 3.555, -10.342], [-1.532, 6.199, -10.341], [-6.167, 1.812, -9.802], [-3.04, 1.768, -9.803], [-4.636, -0.915, -9.803], [-1.488, -0.91, -9.745], [-1.582, 4.408, -9.746], [-4.619, 4.496, -9.745], [-6.152, -3.553, -9.716], [-6.136, 1.78, -7.892], [-4.624, -0.877, -7.892], [-3.081, 1.76, -7.892], [-1.53, -0.884, -7.852], [-1.535, 4.432, -7.852], [-4.622, 4.443, -7.852], [-6.152, -3.552, -7.854], [-3.078, -0.003, -7.253], [-6.152, 0.004, -7.253], [-4.61, 2.662, -7.252], [-7.68, 2.658, -7.241], [-4.612, -2.652, -7.239], [-1.549, 2.659, -7.241], [-3.076, 5.328, -7.237], [-4.616, -2.659, -5.343], [-6.152, 0.003, -5.351], [-3.078, -0.001, -5.35], [-4.611, 2.662, -5.349], [0.006, -0.001, -5.345], [-1.54, 2.659, -5.344], [-3.075, 5.328, -5.338], [-6.152, -3.553, -4.725], [-1.534, 4.44, -4.726], [-4.615, -0.883, -4.725], [-6.149, 1.776, -4.725], [-1.539, -0.887, -4.726], [-3.078, 1.773, -4.725], [-4.615, 4.438, -4.726], [-6.153, -3.553, -2.831], [-1.538, 4.441, -2.831], [-4.615, -0.888, -2.831], [-6.153, 1.776, -2.831], [-1.538, -0.888, -2.831], [-3.077, 1.776, -2.831], [-4.615, 4.441, -2.831], [-1.538, 0.888, -2.204], [-3.077, 3.553, -2.204], [-6.153, -1.776, -2.204], [-1.538, 6.217, -2.204], [-3.077, -1.776, -2.204], [-4.615, 0.888, -2.204], [-6.153, 3.553, -2.204], [-1.538, 0.888, -0.317], [-3.077, 3.553, -0.317], [-6.153, -1.776, -0.317], [-1.538, 6.217, -0.317], [-3.077, -1.776, -0.317], [-4.615, 0.888, -0.317], [-6.153, 3.553, -0.317], [-4.615, -2.664, 0.314], [-6.153, 0.0, 0.314], [-3.077, 0.0, 0.314], [-4.615, 2.664, 0.314], [0.0, 0.0, 0.314], [-1.538, 2.664, 0.314], [-3.077, 5.329, 0.314], [-4.615, -2.664, 2.206], [-6.153, 0.0, 2.206], [-3.077, 0.0, 2.206], [-4.615, 2.664, 2.206], [0.0, 0.0, 2.206], [-1.538, 2.664, 2.206], [-3.077, 5.329, 2.206], [-1.538, 0.888, 2.831], [-3.077, 3.553, 2.831], [-6.153, -1.776, 2.831], [-1.538, 6.217, 2.831], [-3.077, -1.776, 2.831], [-4.615, 0.888, 2.831], [-6.153, 3.553, 2.831], [-1.537, 0.886, 4.725], [-3.076, 3.559, 4.726], [-6.161, -1.778, 4.727], [-1.533, 6.214, 4.726], [-3.078, -1.777, 4.726], [-4.616, 0.89, 4.725], [-6.153, 3.553, 4.735], [-6.156, -3.553, 5.357], [-1.54, 4.442, 5.364], [-4.626, -0.891, 5.339], [-6.152, 1.774, 5.358], [-1.53, -0.896, 5.341], [-3.075, 1.786, 5.339], [-4.613, 4.443, 5.357], [-4.632, -0.893, 7.223], [-1.523, -0.902, 7.226], [-3.072, 1.796, 7.222], [-4.612, 4.442, 7.257], [-6.152, -3.551, 7.254], [-6.153, 1.773, 7.258], [-1.538, 4.443, 7.281], [-3.075, 0.002, 7.749], [-7.686, 2.67, 7.882], [-4.612, -2.669, 7.88], [-4.62, 2.666, 7.883], [-6.153, 0.004, 7.901], [-3.08, 5.326, 7.904], [-1.532, 2.662, 7.895], [-3.069, 0.002, 9.583], [-6.147, -5.312, 9.778], [-4.601, -2.67, 9.773], [-4.626, 2.656, 9.778], [-6.145, -0.007, 9.842], [-3.079, 5.337, 9.846], [-1.54, 2.657, 9.824], [-1.551, -0.834, 10.295], [-4.555, -0.896, 10.281], [-3.105, 1.737, 10.297], [-6.163, 1.788, 10.533], [-6.132, -3.543, 10.53], [-4.626, 4.418, 10.536], [-1.541, 4.429, 10.523], [-3.103, -0.018, 12.084], [-3.075, 5.758, 12.872], [-2.006, 2.424, 12.937], [-5.772, -0.272, 12.887], [-6.175, 3.543, 13.028], [-3.105, -0.008, 14.636], [-7.03, 1.364, 14.878], [-6.098, -2.602, 14.929], [-3.862, 3.894, 14.913], [-3.788, -2.235, 15.175], [-4.691, 1.701, 15.213], [-0.822, 0.518, 15.164], [-1.562, 4.438, 15.218], [-5.389, -0.451, 17.07], [-2.349, 2.223, 17.066], [-6.171, 3.543, 17.052], [-3.09, 6.246, 17.061], [-4.647, 1.784, 19.12], [-3.1, 0.002, 19.109], [-1.553, 4.444, 19.034], [-6.172, -2.661, 19.153], [-3.865, -2.223, 19.071], [-3.862, 3.995, 19.141], [-0.787, 0.445, 19.108], [-6.947, 1.334, 19.188], [-5.382, -0.46, 21.172], [-2.33, 2.217, 21.136], [-6.173, 3.579, 21.185], [-3.119, 6.211, 21.164]]}}, {"contact_face": "(10-11)", "contact_strains_percent": [-1.2, -1.6], "area_angstrom2": 65.6, "formula": "C72Er15Ga25Si72", "electron_barrier_eV": 1.01, "hole_barrier_eV": 1.9, "interface_energy_J_per_m2": 1.63, "rough_electron_barrier_at_the_opposite_face_eV": 1.78, "k_mesh": [4, 4, 1], "largest_force_eV_per_angstrom": 0.098, "relaxation_settled": true, "thickest_mixed_layer_angstrom": 0.0, "contact_atoms": 40, "contact_atoms_over_3.6_angstrom_from_the_semiconductors": 27, "structure_from_the_learned_potential": {"lattice_angstrom": [[-1.538, 7.993, 0.0], [-7.692, -2.664, 0.0], [1.432, 0.358, 35.956]], "species": ["Ga", "Ga", "Ga", "Er", "Er", "Er", "Ga", "Ga", "Ga", "Ga", "Ga", "Er", "Er", "Er", "C", "C", "C", "C", "C", "C", "C", "C", "Si", "Si", "Si", "Si", "Si", "Si", "Si", "Si", "C", "C", "C", "C", "C", "C", "C", "C", "Si", "Si", "Si", "Si", "Si", "Si", "Si", "Si", "C", "C", "C", "C", "C", "C", "C", "C", "Si", "Si", "Si", "Si", "Si", "Si", "Si", "Si", "C", "C", "C", "C", "C", "C", "C", "C", "Si", "Si", "Si", "Si", "Si", "Si", "Si", "Si", "C", "C", "C", "C", "C", "C", "C", "C", "Si", "Si", "Si", "Si", "Si", "Si", "Si", "Si", "C", "C", "C", "C", "C", "C", "C", "C", "Si", "Si", "Si", "Si", "Si", "Si", "Si", "Si", "C", "C", "C", "C", "C", "C", "C", "C", "Si", "Si", "Si", "Si", "Si", "Si", "Si", "Si", "C", "C", "C", "C", "C", "C", "C", "C", "Si", "Si", "Si", "Si", "Si", "Si", "Si", "Si", "C", "C", "C", "C", "C", "C", "C", "C", "Si", "Si", "Si", "Si", "Si", "Si", "Si", "Si", "Ga", "Ga", "Ga", "Er", "Er", "Ga", "Ga", "Er", "Ga", "Ga", "Ga", "Er", "Er", "Er", "Ga", "Ga", "Ga", "Ga", "Ga", "Ga", "Er", "Er", "Er", "Ga", "Ga", "Ga"], "cartesian_positions_angstrom": [[-4.456, 2.04, -15.286], [-2.452, 5.487, -15.279], [-6.341, -1.67, -15.204], [-3.334, -0.751, -14.99], [-7.169, 3.261, -15.002], [-1.401, 2.582, -14.914], [-4.498, 4.37, -14.429], [-6.026, 0.477, -14.147], [-1.881, 7.635, -14.145], [-7.844, 0.722, -12.379], [-1.483, 1.077, -12.382], [-6.535, 5.543, -12.194], [-4.585, 2.335, -12.167], [-2.785, 5.475, -12.163], [-6.155, 3.56, -10.482], [-4.625, 6.212, -10.482], [-3.092, 3.56, -10.457], [-7.684, 0.872, -10.37], [-1.523, 0.887, -10.368], [-6.133, -1.791, -10.34], [-4.607, 0.92, -10.333], [-1.563, 6.192, -10.332], [-7.649, -0.915, -9.792], [-4.631, 4.448, -9.795], [-4.601, -0.843, -9.779], [-7.725, 4.402, -9.777], [-6.173, 1.786, -9.774], [-3.096, 7.115, -9.771], [-1.536, 4.409, -9.757], [-3.05, 1.787, -9.755], [-4.62, 4.442, -7.885], [-7.694, -0.889, -7.873], [-6.162, 1.786, -7.87], [-3.09, 7.106, -7.869], [-4.605, -0.889, -7.866], [-7.686, 4.43, -7.865], [-1.545, 4.428, -7.859], [-3.07, 1.786, -7.858], [-9.229, 5.327, -7.25], [-6.154, -0.002, -7.251], [-3.083, 5.327, -7.251], [-4.618, 2.668, -7.251], [-6.155, 5.329, -7.25], [-3.08, 0.004, -7.236], [-7.699, 2.662, -7.236], [-1.531, 2.659, -7.23], [-6.154, 0.0, -5.348], [-7.695, 2.662, -5.34], [-3.078, 0.003, -5.34], [-4.617, 2.666, -5.349], [-6.154, 5.328, -5.348], [-0.002, -0.002, -5.348], [-1.537, 2.663, -5.336], [-3.08, 5.328, -5.349], [-7.69, -0.89, -4.724], [-1.541, 4.44, -4.722], [-4.616, -0.888, -4.725], [-6.154, 1.776, -4.725], [-7.693, 4.44, -4.725], [-3.078, 7.105, -4.725], [-3.078, 1.778, -4.722], [-4.617, 4.441, -4.725], [-7.692, -0.888, -2.831], [-1.538, 4.441, -2.831], [-4.615, -0.888, -2.831], [-6.153, 1.776, -2.831], [-7.692, 4.441, -2.831], [-3.077, 7.105, -2.831], [-3.077, 1.776, -2.831], [-4.615, 4.441, -2.831], [-1.538, 0.888, -2.204], [-3.077, 3.553, -2.204], [-6.153, -1.776, -2.204], [-7.692, 0.888, -2.204], [-1.538, 6.217, -2.204], [-4.615, 6.217, -2.204], [-4.615, 0.888, -2.204], [-6.153, 3.553, -2.204], [-1.538, 0.888, -0.317], [-3.077, 3.553, -0.317], [-6.153, -1.776, -0.317], [-7.692, 0.888, -0.317], [-1.538, 6.217, -0.317], [-4.615, 6.217, -0.317], [-4.615, 0.888, -0.317], [-6.153, 3.553, -0.317], [-6.153, 0.0, 0.314], [-7.692, 2.664, 0.314], [-3.077, 0.0, 0.314], [-4.615, 2.664, 0.314], [-6.153, 5.329, 0.314], [0.0, 0.0, 0.314], [-1.538, 2.664, 0.314], [-3.077, 5.329, 0.314], [-6.153, 0.0, 2.206], [-7.692, 2.664, 2.206], [-3.077, 0.0, 2.206], [-4.615, 2.664, 2.206], [-6.153, 5.329, 2.206], [0.0, 0.0, 2.206], [-1.538, 2.664, 2.206], [-3.077, 5.329, 2.206], [-1.538, 0.888, 2.831], [-3.077, 3.553, 2.831], [-6.153, -1.776, 2.831], [-7.692, 0.888, 2.831], [-1.538, 6.217, 2.831], [-4.615, 6.217, 2.831], [-4.615, 0.888, 2.831], [-6.153, 3.553, 2.831], [-1.538, 0.896, 4.723], [-3.073, 3.556, 4.72], [-6.154, -1.779, 4.72], [-7.684, 0.892, 4.729], [-1.54, 6.219, 4.712], [-4.62, 6.214, 4.723], [-4.616, 0.89, 4.728], [-6.152, 3.545, 4.729], [-7.685, -0.886, 5.348], [-1.533, 4.447, 5.338], [-4.622, -0.888, 5.346], [-6.148, 1.774, 5.372], [-7.695, 4.434, 5.338], [-3.079, 7.108, 5.331], [-3.08, 1.783, 5.346], [-4.613, 4.435, 5.348], [-3.081, 7.109, 7.211], [-1.528, 4.454, 7.225], [-7.698, 4.428, 7.225], [-4.625, -0.887, 7.241], [-3.082, 1.787, 7.242], [-4.614, 4.434, 7.246], [-7.683, -0.883, 7.246], [-6.146, 1.773, 7.305], [-1.537, 2.682, 7.834], [-6.166, 5.321, 7.834], [-3.076, 0.001, 7.84], [-3.07, 5.339, 7.838], [-1.542, 7.986, 7.839], [-7.697, 2.669, 7.894], [-4.602, 2.672, 7.915], [-6.151, -0.013, 7.915], [-1.542, 2.699, 9.706], [-6.186, 5.315, 9.706], [-3.077, 0.001, 9.716], [-3.07, 5.347, 9.722], [-1.55, 7.98, 9.722], [-7.705, 2.671, 9.831], [-6.154, -0.024, 9.897], [-4.595, 2.676, 9.9], [-4.627, 4.532, 10.367], [-3.096, 7.117, 10.386], [-7.777, -0.923, 10.369], [-3.002, 1.742, 10.4], [-4.548, -0.936, 10.4], [-1.578, 4.44, 10.424], [-7.71, 4.474, 10.425], [-6.162, 1.781, 10.475], [-4.986, 6.1, 12.499], [-1.62, 1.267, 12.5], [-6.639, 2.054, 12.877], [-4.088, 3.17, 12.904], [-6.326, -0.712, 12.904], [-1.188, 3.738, 13.067], [-6.905, 4.489, 13.061], [-2.152, 6.57, 13.146], [-4.493, 0.818, 14.802], [-2.427, 4.369, 15.222], [-8.069, 5.241, 15.216], [-5.173, 5.947, 15.534], [-1.594, 1.5, 15.525], [-7.244, 2.411, 15.638], [-4.242, 2.963, 16.022], [-2.252, 6.641, 16.065], [-6.224, -0.485, 16.013], [-1.971, -0.612, 17.94], [-7.625, 0.249, 17.831], [-5.542, 3.771, 17.894], [-8.213, 5.389, 18.406], [-4.681, 0.867, 18.389], [-2.616, 4.47, 18.339], [-1.695, 1.617, 18.774], [-7.372, 2.441, 18.767], [-5.26, 5.988, 18.766]]}, "structure_relaxed_in_r2scan": {"lattice_angstrom": [[-1.538, 7.993, 0.0], [-7.692, -2.664, 0.0], [1.331, 0.418, 35.766]], "species": ["Ga", "Ga", "Ga", "Er", "Er", "Er", "Ga", "Ga", "Ga", "Ga", "Ga", "Er", "Er", "Er", "C", "C", "C", "C", "C", "C", "C", "C", "Si", "Si", "Si", "Si", "Si", "Si", "Si", "Si", "C", "C", "C", "C", "C", "C", "C", "C", "Si", "Si", "Si", "Si", "Si", "Si", "Si", "Si", "C", "C", "C", "C", "C", "C", "C", "C", "Si", "Si", "Si", "Si", "Si", "Si", "Si", "Si", "C", "C", "C", "C", "C", "C", "C", "C", "Si", "Si", "Si", "Si", "Si", "Si", "Si", "Si", "C", "C", "C", "C", "C", "C", "C", "C", "Si", "Si", "Si", "Si", "Si", "Si", "Si", "Si", "C", "C", "C", "C", "C", "C", "C", "C", "Si", "Si", "Si", "Si", "Si", "Si", "Si", "Si", "C", "C", "C", "C", "C", "C", "C", "C", "Si", "Si", "Si", "Si", "Si", "Si", "Si", "Si", "C", "C", "C", "C", "C", "C", "C", "C", "Si", "Si", "Si", "Si", "Si", "Si", "Si", "Si", "C", "C", "C", "C", "C", "C", "C", "C", "Si", "Si", "Si", "Si", "Si", "Si", "Si", "Si", "Ga", "Ga", "Ga", "Er", "Er", "Ga", "Ga", "Er", "Ga", "Ga", "Ga", "Er", "Er", "Er", "Ga", "Ga", "Ga", "Ga", "Ga", "Ga", "Er", "Er", "Er", "Ga", "Ga", "Ga"], "cartesian_positions_angstrom": [[-4.375, 2.046, -15.175], [-2.454, 5.456, -15.227], [-6.287, -1.7, -15.049], [-3.323, -0.749, -14.918], [-7.161, 3.251, -14.933], [-1.337, 2.558, -14.872], [-4.533, 4.392, -14.442], [-6.024, 0.515, -14.118], [-1.902, 7.605, -14.108], [-7.867, 0.773, -12.383], [-1.492, 1.084, -12.381], [-6.464, 5.498, -12.088], [-4.574, 2.375, -12.083], [-2.788, 5.428, -12.087], [-6.153, 3.566, -10.493], [-4.627, 6.207, -10.498], [-3.098, 3.563, -10.464], [-7.692, 0.879, -10.376], [-1.533, 0.89, -10.379], [-6.149, -1.782, -10.352], [-4.609, 0.915, -10.346], [-1.56, 6.195, -10.342], [-7.664, -0.905, -9.786], [-4.63, 4.449, -9.777], [-4.612, -0.839, -9.775], [-7.734, 4.411, -9.771], [-6.182, 1.782, -9.776], [-3.098, 7.123, -9.778], [-1.532, 4.411, -9.744], [-3.05, 1.782, -9.748], [-4.623, 4.444, -7.88], [-7.697, -0.886, -7.877], [-6.163, 1.787, -7.878], [-3.093, 7.106, -7.878], [-4.607, -0.889, -7.875], [-7.689, 4.432, -7.872], [-1.548, 4.429, -7.858], [-3.073, 1.788, -7.861], [-9.233, 5.33, -7.255], [-6.156, -0.001, -7.255], [-3.084, 5.33, -7.247], [-4.621, 2.668, -7.247], [-6.16, 5.332, -7.247], [-3.082, 0.004, -7.24], [-7.698, 2.665, -7.238], [-1.534, 2.66, -7.23], [-6.154, 0.001, -5.352], [-7.696, 2.663, -5.343], [-3.078, 0.003, -5.343], [-4.618, 2.666, -5.348], [-6.155, 5.329, -5.348], [-0.002, -0.002, -5.352], [-1.539, 2.664, -5.337], [-3.08, 5.329, -5.348], [-7.692, -0.889, -4.725], [-1.541, 4.44, -4.722], [-4.617, -0.887, -4.725], [-6.155, 1.776, -4.725], [-7.694, 4.441, -4.725], [-3.078, 7.106, -4.725], [-3.079, 1.778, -4.722], [-4.618, 4.442, -4.724], [-7.692, -0.888, -2.831], [-1.538, 4.441, -2.831], [-4.615, -0.888, -2.831], [-6.153, 1.776, -2.831], [-7.692, 4.441, -2.831], [-3.077, 7.105, -2.831], [-3.077, 1.776, -2.831], [-4.615, 4.441, -2.831], [-1.538, 0.888, -2.204], [-3.077, 3.553, -2.204], [-6.153, -1.776, -2.204], [-7.692, 0.888, -2.204], [-1.538, 6.217, -2.204], [-4.615, 6.217, -2.204], [-4.615, 0.888, -2.204], [-6.153, 3.553, -2.204], [-1.538, 0.888, -0.317], [-3.077, 3.553, -0.317], [-6.153, -1.776, -0.317], [-7.692, 0.888, -0.317], [-1.538, 6.217, -0.317], [-4.615, 6.217, -0.317], [-4.615, 0.888, -0.317], [-6.153, 3.553, -0.317], [-6.153, 0.0, 0.314], [-7.692, 2.664, 0.314], [-3.077, 0.0, 0.314], [-4.615, 2.664, 0.314], [-6.153, 5.329, 0.314], [0.0, 0.0, 0.314], [-1.538, 2.664, 0.314], [-3.077, 5.329, 0.314], [-6.153, 0.0, 2.206], [-7.692, 2.664, 2.206], [-3.077, 0.0, 2.206], [-4.615, 2.664, 2.206], [-6.153, 5.329, 2.206], [0.0, 0.0, 2.206], [-1.538, 2.664, 2.206], [-3.077, 5.329, 2.206], [-1.538, 0.888, 2.831], [-3.077, 3.553, 2.831], [-6.153, -1.776, 2.831], [-7.692, 0.888, 2.831], [-1.538, 6.217, 2.831], [-4.615, 6.217, 2.831], [-4.615, 0.888, 2.831], [-6.153, 3.553, 2.831], [-1.537, 0.893, 4.727], [-3.072, 3.554, 4.723], [-6.151, -1.78, 4.723], [-7.682, 0.889, 4.73], [-1.538, 6.218, 4.714], [-4.617, 6.214, 4.727], [-4.614, 0.888, 4.73], [-6.149, 3.546, 4.73], [-7.683, -0.888, 5.351], [-1.53, 4.445, 5.34], [-4.618, -0.889, 5.35], [-6.146, 1.773, 5.371], [-7.691, 4.433, 5.34], [-3.076, 7.106, 5.339], [-3.078, 1.78, 5.35], [-4.611, 4.434, 5.352], [-3.074, 7.105, 7.221], [-1.525, 4.448, 7.226], [-7.69, 4.427, 7.225], [-4.618, -0.892, 7.245], [-3.075, 1.782, 7.245], [-4.608, 4.432, 7.251], [-7.679, -0.888, 7.248], [-6.141, 1.77, 7.301], [-1.531, 2.676, 7.848], [-6.16, 5.318, 7.85], [-3.071, -0.003, 7.856], [-3.063, 5.332, 7.854], [-1.533, 7.982, 7.852], [-7.692, 2.665, 7.894], [-4.595, 2.667, 7.917], [-6.145, -0.018, 7.917], [-1.534, 2.689, 9.72], [-6.173, 5.314, 9.723], [-3.067, -0.006, 9.73], [-3.064, 5.336, 9.735], [-1.536, 7.982, 9.731], [-7.693, 2.665, 9.821], [-6.142, -0.027, 9.897], [-4.586, 2.67, 9.899], [-4.615, 4.529, 10.407], [-3.082, 7.113, 10.425], [-7.766, -0.93, 10.406], [-2.993, 1.731, 10.424], [-4.535, -0.936, 10.427], [-1.56, 4.436, 10.433], [-7.701, 4.461, 10.434], [-6.156, 1.778, 10.472], [-5.002, 6.039, 12.559], [-1.575, 1.312, 12.554], [-6.619, 2.043, 12.882], [-4.077, 3.157, 12.903], [-6.314, -0.718, 12.916], [-1.193, 3.776, 13.022], [-6.942, 4.473, 13.027], [-2.193, 6.6, 13.114], [-4.448, 0.792, 14.775], [-2.473, 4.402, 15.153], [-8.091, 5.246, 15.176], [-5.178, 5.921, 15.54], [-1.57, 1.546, 15.533], [-7.277, 2.4, 15.614], [-4.249, 2.963, 15.978], [-2.263, 6.654, 16.026], [-6.22, -0.487, 15.967], [-2.004, -0.601, 17.879], [-7.612, 0.228, 17.793], [-5.566, 3.791, 17.832], [-8.264, 5.388, 18.342], [-4.713, 0.912, 18.338], [-2.637, 4.478, 18.216], [-1.76, 1.653, 18.655], [-7.42, 2.456, 18.67], [-5.343, 6.038, 18.684]]}}, {"contact_face": "(11-20)", "contact_strains_percent": [0.4, -2.0], "area_angstrom2": 57.4, "formula": "C63Er15Ga26Si64", "electron_barrier_eV": 1.46, "hole_barrier_eV": 1.45, "interface_energy_J_per_m2": 1.7, "rough_electron_barrier_at_the_opposite_face_eV": 1.96, "k_mesh": [4, 4, 1], "largest_force_eV_per_angstrom": 0.063, "relaxation_settled": true, "thickest_mixed_layer_angstrom": 0.0, "contact_atoms": 41, "contact_atoms_over_3.6_angstrom_from_the_semiconductors": 29, "structure_from_the_learned_potential": {"lattice_angstrom": [[-1.538, 7.993, 0.0], [-6.153, -5.329, 0.0], [0.966, -1.15, 38.277]], "species": ["Er", "Er", "Ga", "Ga", "Ga", "Ga", "Ga", "Er", "Ga", "Er", "Er", "C", "C", "C", "C", "C", "C", "C", "Si", "Si", "Si", "Si", "Si", "Si", "Si", "C", "C", "C", "C", "C", "C", "C", "Si", "Si", "Si", "Si", "Si", "Si", "Si", "C", "C", "C", "C", "C", "C", "C", "Si", "Si", "Si", "Si", "Si", "Si", "Si", "C", "C", "C", "C", "C", "C", "C", "Si", "Si", "Si", "Si", "Si", "Si", "Si", "C", "C", "C", "C", "C", "C", "C", "Si", "Si", "Si", "Si", "Si", "Si", "Si", "C", "C", "C", "C", "C", "C", "C", "Si", "Si", "Si", "Si", "Si", "Si", "Si", "C", "C", "C", "C", "C", "C", "C", "Si", "Si", "Si", "Si", "Si", "Si", "Si", "C", "C", "C", "C", "C", "C", "C", "Si", "Si", "Si", "Si", "Si", "Si", "Si", "C", "C", "C", "C", "C", "C", "C", "Si", "Si", "Si", "Si", "Si", "Si", "Si", "Si", "Ga", "Ga", "Ga", "Ga", "Er", "Er", "Ga", "Ga", "Ga", "Er", "Ga", "Er", "Er", "Er", "Ga", "Ga", "Ga", "Ga", "Er", "Er", "Ga", "Ga", "Ga", "Ga", "Er", "Er", "Ga", "Ga", "Ga", "Ga"], "cartesian_positions_angstrom": [[-3.216, -1.067, -14.891], [-4.057, 2.802, -14.851], [-1.258, 1.254, -14.622], [-5.963, 0.176, -14.356], [-5.059, -3.413, -14.425], [-2.277, 5.234, -14.402], [-2.385, 0.266, -12.479], [-7.324, 2.279, -12.393], [-4.584, 1.21, -12.416], [-1.32, 3.2, -12.312], [-4.531, 4.852, -12.209], [-1.54, 0.88, -10.535], [-3.066, 3.603, -10.423], [-6.109, 3.549, -10.417], [-1.527, 6.25, -10.396], [-6.181, -1.771, -10.387], [-4.623, 0.878, -10.384], [-3.09, -1.834, -10.29], [-3.084, 1.805, -9.842], [-6.113, -3.544, -9.845], [-4.634, -0.921, -9.834], [-1.556, -0.922, -9.808], [-1.535, 4.502, -9.754], [-6.134, 1.777, -9.751], [-4.611, 4.402, -9.62], [-3.07, 1.776, -7.913], [-6.164, -3.564, -7.912], [-1.535, -0.878, -7.885], [-4.626, -0.885, -7.887], [-1.544, 4.451, -7.852], [-6.149, 1.777, -7.85], [-4.615, 4.424, -7.778], [-3.082, -0.003, -7.268], [-1.54, 2.662, -7.266], [-6.156, -5.326, -7.252], [-4.637, -2.656, -7.244], [-6.15, -0.003, -7.237], [-3.07, 5.345, -7.222], [-4.606, 2.639, -7.219], [-4.624, -2.665, -5.344], [-6.155, -0.001, -5.337], [-3.079, -0.0, -5.355], [-4.61, 2.655, -5.33], [0.001, 0.003, -5.347], [-1.541, 2.662, -5.356], [-3.076, 5.336, -5.331], [-6.158, -3.552, -4.725], [-1.539, 4.438, -4.724], [-4.616, -0.887, -4.726], [-6.155, 1.774, -4.721], [-1.539, -0.882, -4.724], [-3.073, 1.771, -4.723], [-4.617, 4.441, -4.725], [-6.153, -3.553, -2.831], [-1.538, 4.441, -2.831], [-4.615, -0.888, -2.831], [-6.153, 1.776, -2.831], [-1.538, -0.888, -2.831], [-3.077, 1.776, -2.831], [-4.615, 4.441, -2.831], [-1.538, 0.888, -2.204], [-3.077, 3.553, -2.204], [-6.153, -1.776, -2.204], [-1.538, 6.217, -2.204], [-3.077, -1.776, -2.204], [-4.615, 0.888, -2.204], [-6.153, 3.553, -2.204], [-1.538, 0.888, -0.317], [-3.077, 3.553, -0.317], [-6.153, -1.776, -0.317], [-1.538, 6.217, -0.317], [-3.077, -1.776, -0.317], [-4.615, 0.888, -0.317], [-6.153, 3.553, -0.317], [-4.615, -2.664, 0.314], [-6.153, 0.0, 0.314], [-3.077, 0.0, 0.314], [-4.615, 2.664, 0.314], [0.0, 0.0, 0.314], [-1.538, 2.664, 0.314], [-3.077, 5.329, 0.314], [-4.615, -2.664, 2.206], [-6.153, 0.0, 2.206], [-3.077, 0.0, 2.206], [-4.615, 2.664, 2.206], [0.0, 0.0, 2.206], [-1.538, 2.664, 2.206], [-3.077, 5.329, 2.206], [-1.538, 0.888, 2.831], [-3.077, 3.553, 2.831], [-6.153, -1.776, 2.831], [-1.538, 6.217, 2.831], [-3.077, -1.776, 2.831], [-4.615, 0.888, 2.831], [-6.153, 3.553, 2.831], [-1.536, 0.886, 4.721], [-3.075, 3.555, 4.725], [-6.156, -1.773, 4.723], [-1.54, 6.217, 4.72], [-3.08, -1.774, 4.723], [-4.614, 0.888, 4.72], [-6.151, 3.552, 4.723], [-6.151, -3.551, 5.344], [-1.539, 4.446, 5.354], [-4.62, -0.886, 5.35], [-6.154, 1.772, 5.344], [-1.539, -0.891, 5.348], [-3.074, 1.775, 5.343], [-4.613, 4.445, 5.349], [-3.072, 1.774, 7.231], [-6.149, -3.547, 7.23], [-6.156, 1.767, 7.234], [-1.539, -0.894, 7.243], [-4.612, 4.449, 7.243], [-4.622, -0.885, 7.248], [-1.54, 4.451, 7.256], [-4.62, 2.664, 7.838], [-7.689, 2.67, 7.851], [-1.532, 2.67, 7.856], [-3.076, -0.007, 7.858], [-4.616, -2.66, 7.871], [-6.155, 0.001, 7.892], [-3.079, 5.331, 7.895], [-4.627, 2.655, 9.709], [-6.145, -5.311, 9.725], [-1.538, 2.671, 9.745], [-3.072, -0.017, 9.759], [-4.618, -2.656, 9.775], [-3.089, 5.33, 9.842], [-6.158, -0.005, 9.836], [-3.085, 1.775, 10.314], [-4.651, 4.403, 10.387], [-6.157, 1.813, 10.42], [-1.502, -0.85, 10.406], [-6.162, -3.551, 10.424], [-4.597, -0.893, 10.436], [-1.55, 4.416, 10.45], [-3.097, 1.726, 12.606], [-4.725, 3.894, 12.841], [-1.441, -0.418, 12.859], [-3.87, -0.85, 12.959], [-2.275, 4.227, 12.962], [-6.277, 1.02, 13.261], [-6.017, -2.999, 13.332], [-5.731, 3.32, 15.116], [-0.403, 0.027, 15.121], [-4.965, -0.778, 15.217], [-3.852, 5.684, 15.23], [-1.202, 4.164, 15.217], [-3.075, 1.675, 15.37], [-5.834, -2.989, 17.26], [-6.466, 1.037, 17.268], [-4.658, 3.521, 17.3], [-3.833, -0.619, 17.345], [-2.323, 4.005, 17.341], [-1.498, -0.153, 17.294], [-3.082, 1.694, 19.411], [-3.842, 5.685, 19.476], [-0.386, 0.114, 19.396], [-1.155, 4.12, 19.429], [-5.761, 3.274, 19.428], [-4.984, -0.754, 19.447], [-6.525, 1.024, 21.549], [-5.773, -2.985, 21.558], [-3.936, -0.536, 21.621], [-4.642, 3.48, 21.553], [-1.516, -0.072, 21.515], [-2.248, 3.929, 21.563]]}, "structure_relaxed_in_r2scan": {"lattice_angstrom": [[-1.538, 7.993, 0.0], [-6.153, -5.329, 0.0], [0.97, -1.105, 38.142]], "species": ["Er", "Er", "Ga", "Ga", "Ga", "Ga", "Ga", "Er", "Ga", "Er", "Er", "C", "C", "C", "C", "C", "C", "C", "Si", "Si", "Si", "Si", "Si", "Si", "Si", "C", "C", "C", "C", "C", "C", "C", "Si", "Si", "Si", "Si", "Si", "Si", "Si", "C", "C", "C", "C", "C", "C", "C", "Si", "Si", "Si", "Si", "Si", "Si", "Si", "C", "C", "C", "C", "C", "C", "C", "Si", "Si", "Si", "Si", "Si", "Si", "Si", "C", "C", "C", "C", "C", "C", "C", "Si", "Si", "Si", "Si", "Si", "Si", "Si", "C", "C", "C", "C", "C", "C", "C", "Si", "Si", "Si", "Si", "Si", "Si", "Si", "C", "C", "C", "C", "C", "C", "C", "Si", "Si", "Si", "Si", "Si", "Si", "Si", "C", "C", "C", "C", "C", "C", "C", "Si", "Si", "Si", "Si", "Si", "Si", "Si", "C", "C", "C", "C", "C", "C", "C", "Si", "Si", "Si", "Si", "Si", "Si", "Si", "Si", "Ga", "Ga", "Ga", "Ga", "Er", "Er", "Ga", "Ga", "Ga", "Er", "Ga", "Er", "Er", "Er", "Ga", "Ga", "Ga", "Ga", "Er", "Er", "Ga", "Ga", "Ga", "Ga", "Er", "Er", "Ga", "Ga", "Ga", "Ga"], "cartesian_positions_angstrom": [[-3.267, -1.148, -14.867], [-4.042, 2.774, -14.827], [-1.249, 1.201, -14.538], [-6.01, 0.243, -14.325], [-5.048, -3.481, -14.382], [-2.3, 5.147, -14.315], [-2.395, 0.153, -12.448], [-7.298, 2.335, -12.262], [-4.586, 1.168, -12.398], [-1.405, 3.097, -12.182], [-4.51, 4.818, -12.163], [-1.544, 0.885, -10.558], [-3.069, 3.612, -10.432], [-6.102, 3.558, -10.433], [-1.52, 6.261, -10.386], [-6.176, -1.765, -10.397], [-4.624, 0.891, -10.377], [-3.081, -1.817, -10.302], [-3.089, 1.807, -9.828], [-6.106, -3.534, -9.831], [-4.63, -0.912, -9.827], [-1.547, -0.914, -9.792], [-1.526, 4.52, -9.748], [-6.125, 1.781, -9.73], [-4.609, 4.413, -9.617], [-3.066, 1.782, -7.909], [-6.159, -3.561, -7.908], [-1.534, -0.869, -7.88], [-4.622, -0.881, -7.889], [-1.539, 4.455, -7.857], [-6.145, 1.786, -7.846], [-4.61, 4.432, -7.788], [-3.08, 0.002, -7.265], [-1.535, 2.667, -7.264], [-6.154, -5.321, -7.244], [-4.631, -2.65, -7.244], [-6.145, 0.001, -7.238], [-3.065, 5.35, -7.225], [-4.602, 2.649, -7.217], [-4.621, -2.662, -5.346], [-6.153, 0.002, -5.341], [-3.076, 0.004, -5.355], [-4.607, 2.659, -5.331], [0.002, 0.006, -5.345], [-1.538, 2.665, -5.357], [-3.074, 5.338, -5.336], [-6.156, -3.55, -4.722], [-1.537, 4.442, -4.723], [-4.614, -0.884, -4.724], [-6.153, 1.777, -4.72], [-1.538, -0.88, -4.722], [-3.07, 1.774, -4.721], [-4.615, 4.444, -4.724], [-6.153, -3.553, -2.831], [-1.538, 4.441, -2.831], [-4.615, -0.888, -2.831], [-6.153, 1.776, -2.831], [-1.538, -0.888, -2.831], [-3.077, 1.776, -2.831], [-4.615, 4.441, -2.831], [-1.538, 0.888, -2.204], [-3.077, 3.553, -2.204], [-6.153, -1.776, -2.204], [-1.538, 6.217, -2.204], [-3.077, -1.776, -2.204], [-4.615, 0.888, -2.204], [-6.153, 3.553, -2.204], [-1.538, 0.888, -0.317], [-3.077, 3.553, -0.317], [-6.153, -1.776, -0.317], [-1.538, 6.217, -0.317], [-3.077, -1.776, -0.317], [-4.615, 0.888, -0.317], [-6.153, 3.553, -0.317], [-4.615, -2.664, 0.314], [-6.153, 0.0, 0.314], [-3.077, 0.0, 0.314], [-4.615, 2.664, 0.314], [0.0, 0.0, 0.314], [-1.538, 2.664, 0.314], [-3.077, 5.329, 0.314], [-4.615, -2.664, 2.206], [-6.153, 0.0, 2.206], [-3.077, 0.0, 2.206], [-4.615, 2.664, 2.206], [0.0, 0.0, 2.206], [-1.538, 2.664, 2.206], [-3.077, 5.329, 2.206], [-1.538, 0.888, 2.831], [-3.077, 3.553, 2.831], [-6.153, -1.776, 2.831], [-1.538, 6.217, 2.831], [-3.077, -1.776, 2.831], [-4.615, 0.888, 2.831], [-6.153, 3.553, 2.831], [-1.536, 0.886, 4.722], [-3.075, 3.553, 4.725], [-6.155, -1.774, 4.723], [-1.539, 6.216, 4.72], [-3.078, -1.775, 4.723], [-4.614, 0.887, 4.72], [-6.151, 3.551, 4.725], [-6.151, -3.551, 5.346], [-1.539, 4.445, 5.352], [-4.618, -0.887, 5.348], [-6.154, 1.77, 5.348], [-1.538, -0.892, 5.348], [-3.074, 1.773, 5.344], [-4.614, 4.443, 5.349], [-3.073, 1.771, 7.232], [-6.149, -3.549, 7.233], [-6.155, 1.766, 7.237], [-1.535, -0.894, 7.242], [-4.614, 4.444, 7.243], [-4.62, -0.887, 7.243], [-1.541, 4.447, 7.251], [-4.621, 2.66, 7.85], [-7.684, 2.67, 7.867], [-1.532, 2.666, 7.862], [-3.076, -0.01, 7.856], [-4.617, -2.662, 7.876], [-6.155, -0.003, 7.894], [-3.079, 5.328, 7.888], [-4.623, 2.655, 9.724], [-6.136, -5.319, 9.741], [-1.54, 2.665, 9.747], [-3.068, -0.015, 9.755], [-4.617, -2.664, 9.783], [-3.084, 5.331, 9.835], [-6.153, -0.016, 9.831], [-3.082, 1.776, 10.304], [-4.647, 4.406, 10.382], [-6.153, 1.807, 10.474], [-1.494, -0.854, 10.388], [-6.168, -3.567, 10.476], [-4.595, -0.898, 10.415], [-1.548, 4.41, 10.427], [-3.081, 1.704, 12.6], [-4.712, 3.873, 12.816], [-1.474, -0.462, 12.836], [-3.913, -0.788, 12.945], [-2.254, 4.179, 12.96], [-6.302, 1.028, 13.245], [-6.006, -2.989, 13.304], [-5.737, 3.323, 15.079], [-0.421, 0.055, 15.086], [-4.96, -0.761, 15.2], [-3.855, 5.687, 15.263], [-1.198, 4.164, 15.207], [-3.074, 1.69, 15.34], [-5.792, -2.97, 17.236], [-6.51, 1.026, 17.249], [-4.659, 3.477, 17.263], [-3.828, -0.569, 17.307], [-2.333, 3.979, 17.307], [-1.491, -0.129, 17.262], [-3.09, 1.695, 19.394], [-3.848, 5.685, 19.429], [-0.399, 0.136, 19.358], [-1.15, 4.1, 19.379], [-5.771, 3.276, 19.367], [-4.99, -0.726, 19.384], [-6.512, 1.032, 21.468], [-5.78, -2.978, 21.514], [-3.939, -0.534, 21.555], [-4.645, 3.449, 21.47], [-1.502, -0.073, 21.477], [-2.237, 3.954, 21.503]]}}], "notes_on_the_results": {"notes": ["the search could add or remove atoms at the chemical potentials given, as if from a reservoir, and the interface energy includes what that gained; had the two crystals been their only source, with pure elements left over, the same cells would give 2.05 J/m², or less if those elements reacted in turn"]}, "run_times": ["structure search with the learned potential PET-MAD, 3 runs (167 to 184 atoms): 723 to 792 s each on 16 vCPUs (AMD EPYC).", "r²SCAN relaxation in our DFT code, 3 runs (167 to 184 atoms): 77 to 443 s each on 16 vCPUs (AMD EPYC, Intel Xeon).", "r²SCAN single point in our DFT code (167 atoms): 1,212 s on 16 vCPUs (Intel Xeon).", "r²SCAN single point in our DFT code, 2 runs (168 to 184 atoms): 112 to 173 s each on 16 vCPUs (AMD EPYC)."]}